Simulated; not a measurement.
{"formula": "TlWF6", "space_group": "P-1", "property": "electric field gradients and quadrupole couplings", "method": {"name": "r²SCAN+U (U = 3 eV on W)", "program": "dft", "known_error": "In our tests on 74 crystals, none a known magnet or with a U, 83 quadrupole couplings lay typically 10% from the measured ones, but small ones can be far off, and in four salts with nearly degenerate d orbitals Fe's Mössbauer splittings were mostly 1.6 to 3 times too large."}, "notes": ["The gradients are for atoms at rest. Vzz is the tensor's principal value of largest size. A site's number counts its element's sites in the structure's order.", "Spin–orbit coupling is left out, which can move the gradients at and beside Tl and W. In our tests it moved some heavy elements' by next to nothing, and Bi's in Bi₂Se₃ by over half.", "We haven't compared a gradient at Tl and W with measurement, so the known error doesn't cover it.", "The gradients are those of the magnetic state, whose order, uneven filling of the orbitals or slight distortion can give a site a gradient or an asymmetry that the structure's symmetry forbids. Where it makes a site's atoms differ, the largest is given.", "The remaining notes are on the crystal's structure and ground state.", "The gap in r²SCAN+U may be too narrow, but a U on Mo or W can also open a gap in a crystal that is really a metal.", "The magnetic orders were compared without spin–orbit coupling, which is strong on W, and can change which is lowest.", "r²SCAN+U can choose the wrong magnetic order, or give one to a crystal that really has none.", "A U can give moments to a compound with one d electron that really has none, as it does the metal SrVO₃, and VO₂, whose ions really pair.", "With a U, an order of the d orbitals can distort a crystal far more than it really does."], "caution": "Some of these results are doubtful; see the notes after them.", "values": {"sites": {"Tl": {"Vzz_1e21_V_per_m2": 3.83, "asymmetry": 0.56}, "W": {"Vzz_1e21_V_per_m2": -25.9, "asymmetry": 0.96}, "F1": {"Vzz_1e21_V_per_m2": 7.22, "asymmetry": 0.69, "Vzz_axis": "towards a neighbouring W"}, "F2": {"Vzz_1e21_V_per_m2": 6.97, "asymmetry": 0.59, "Vzz_axis": "towards a neighbouring W"}, "F3": {"Vzz_1e21_V_per_m2": 7.9, "asymmetry": 0.42, "Vzz_axis": "towards a neighbouring W"}}}, "structure": {"cell": {"a": 4.935, "b": 5.145, "c": 5.18, "alpha": 96.47, "beta": 96.01, "gamma": 96.83}, "sites": [["Tl", "1a", 0, 0, 0], ["W", "1h", 0.5, 0.5, 0.5], ["F", "2i", 0.185, 0.583, 0.2986], ["F", "2i", 0.3062, 0.1861, 0.5828], ["F", "2i", 0.4356, 0.7079, 0.8134]], "relaxed_in": "r²SCAN+U (U = 3 eV on W)", "starting_structure": "a calculated one, made by putting other elements into a structure from the Materials Project or the Crystallography Open Database and relaxing it with the learned potential PET-OMat"}, "ground_state": {"method": "r²SCAN+U", "program": "dft", "energy_above_hull_meV_per_atom": 0, "magnetic_order": "ferromagnetic", "kind_of_order_is_decided_in_this_method": false}, "notes_on_the_results": {"notes": ["By Löwdin's projections, F1's p orbital along the axis of Vzz holds 1.78 electrons, and the two across it 1.88 each on average; F2's p orbital along the axis of Vzz holds 1.78 electrons, and the two across it 1.88 each on average; F3's p orbital along the axis of Vzz holds 1.78 electrons, and the two across it 1.89 each on average. These counts move charge from anions to cations, so they compare only between sites with like neighbours, and to about 0.03 electron. In our tests an imbalance of under 0.2 electron followed the gradient poorly.", "Where the asymmetry is near 1, Vzz's sign and axis say little.", "The remaining notes are on the crystal's structure and ground state.", "The crystal's relaxation began in space group R-3 with 8 atoms in the primitive cell, and didn't keep that symmetry.", "The magnetic order is undecided, since the lowest states are too close to rank with confidence.", "The gap depends on the order: in r²SCAN+U and on the same k-points, another state, with opposed spins and no net moment, has a gap that is 0.07 eV wider.", "The electrons with a U may settle in several states, and this is the lowest that a search found in this cell."]}, "run_times": {"this_property": ["r²SCAN+U single point with electric field gradients (8 atoms, 320 k-points, spin-polarised): 28 s on 16 vCPUs (Intel Xeon).", "r²SCAN+U single point (8 atoms, 320 k-points, spin-polarised): 37 s on 16 vCPUs (Intel Xeon).", "Together these used 17 vCPU-minutes."]}}